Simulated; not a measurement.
{"formula": "AuGaO2", "space_group": "P6_3/mmc", "property": "electric field gradients and quadrupole couplings", "method": {"name": "r²SCAN", "program": "dft", "known_error": "These runs use's own PAW data, which differ from the ground state's."}, "notes": ["The gradients are for atoms at rest. Vzz is the tensor's principal value of largest size. A coupling is the size of eQVzz/h, for the isotope's tabulated quadrupole moment Q (Stone, IAEA, INDC(NDS)-0833, 2021).", "Spin–orbit coupling is left out, which can move the gradients at and beside Au. In our tests it moved some heavy elements' by next to nothing, and Bi's in Bi₂Se₃ by over half."], "caution": "The crystal's structure or ground state is in some doubt; see the notes after the results.", "values": {"sites": {"Au": {"Vzz_1e21_V_per_m2": -17.1, "asymmetry": 0.0, "Vzz_axis": "along c (towards a neighbouring O)", "isotope": "197Au", "quadrupole_coupling_size_MHz": 226, "highest_NQR_line_MHz": 113}, "Ga": {"Vzz_1e21_V_per_m2": 3.86, "asymmetry": 0.0, "isotope": "69Ga", "quadrupole_coupling_size_MHz": 16.0, "highest_NQR_line_MHz": 7.98}, "O": {"Vzz_1e21_V_per_m2": 4.3, "asymmetry": 0.0, "isotope": "17O", "quadrupole_coupling_size_MHz": 2.66, "highest_NQR_line_MHz": 0.798}}}, "structure": {"cell": {"a": 3.003, "c": 12.32}, "sites": [["Au", "2c", "1/3", "2/3", 0.25], ["Ga", "2a", 0, 0, 0], ["O", "4f", "1/3", "2/3", 0.0802]], "relaxed_in": "r²SCAN", "starting_structure": "a calculated one from the Materials Project"}, "ground_state": {"method": "r²SCAN", "program": "dft", "energy_above_hull_meV_per_atom": 3, "magnetic_order": "none"}, "notes_on_the_results": {"notes": ["By Löwdin's projections in the DFT code, Au's d orbitals hold 9.60 electrons, and dxy + dx²−y² − (dxz + dyz)/2 − dz² is +0.30, with z along the axis of Vzz. These counts move charge from anions to cations, so they compare only between sites with like neighbours, and to about 0.03 electron. A positive imbalance makes Vzz more positive, but uneven p orbitals, which aren't counted, often outweigh it.", "The gradient at Au is less sure than the known error says. Those of linear gold(I) were 11 to 38% too small, and those of square-planar gold(III) up to 1.9 mm/s off, most of all where the measured one is near zero.", "The remaining notes are on the crystal's structure and ground state.", "In r²SCAN, a gap as narrow as this crystal's is often half the real one, or less."]}, "run_times": {"this_property": ["r²SCAN single point with electric field gradients (8 atoms, 432 k-points): 9 s on 4 vCPUs (Intel Xeon).", "r²SCAN single point (8 atoms, 432 k-points): 6 s on 4 vCPUs (AMD EPYC).", "Together these used 60 vCPU-seconds."]}}